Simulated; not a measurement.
{"material": "amorphous SiO₂/largely crystalline HfO₂ with an oxide layer of 50% Be and 50% P", "family": "dipole layers between amorphous silica and largely crystalline hafnia", "design": {"dopant": "Be", "codopant": "P", "share": 50}, "added_cations_1e14_per_cm2": {"Be": 3.63, "P": 3.63}, "method": "Learned potentials made this structure. NEP89 quenched the two films, and PET-MAD relaxed them, and then, with every mass set to 25 u, melted the middle of the stack at 5000 K, held it at 3200 K for 4.5 ps, cooled it to 1400 K in 9 ps and then to 100 K, and relaxed it. r²SCAN at 500 eV (PAW, Γ point, dipole correction) then relaxed it for up to 12 steps, towards 0.12 eV/Å. Atoms tagged 0 stayed where the potentials put them, and those tagged 2 moved as one body. The undoped stacks' and crystalline oxides' values were calculated beforehand in the DFT code, with the same PAW files. A threshold shift is the vacuum step of a blank, which is the same stack with a layer of HfO₂, less this stack's. In trials with P alone, no chain of bonds joined the silica to the hafnia in 3 of 16 cells. The shift of such a cell is that of two separate faces with the oxide between them, and not of a bonded gate stack.", "check_against_measurements": "This method missed its check: for six elements, differences between mean shifts were 0.32 V off, where 0.25 was allowed and predicting no change gives 0.44. That supports a large change's direction, and not its size. The other quantities are unchecked. No measured shift was compared for Be. No measured shift was compared for P.", "limits": "There is no silicon channel, gate metal or fixed charge, and the layer was put at the interface by hand. The potentials have no explicit long-range electrostatics. PET-MAD's energies favour large dipoles more than r²SCAN's do, so it probably exaggerates differences between layers. The slab's free faces can set its gap. The melt's height is fixed by an assumed volume for each oxide, which the added thickness mostly repeats.", "note": "This is one small glass. Its step scatters from glass to glass by 0.6 to 1.2 V, depending on the layer, so only the mean of many is a prediction. A state's shares are as the DFT code divides it among the atoms, and another division would give other shares.", "zero_of_the_shifts": "The blank only adds HfO₂ to HfO₂, which should shift nothing, yet its vacuum step lies 0.26 ± 0.05 V from that of the stack with no layer, for an unknown cause. So the zero of these shifts is unsure by about that much, and those from the blank were mostly more negative than the measured ones. This layer's mean shift is negative from the blank and positive from the stack with no layer, so the calculation doesn't show which way it moves a threshold.", "threshold_shift_of_all_cells_V": {"mean": -0.254, "standard_error": 0.106, "cells": 126, "mean_from_the_stack_with_no_layer": 0.026}, "r2SCAN": {"vacuum_step_hafnia_less_silica_eV": -3.307, "slab_gap_eV": 2.145, "highest_filled_state_shares": {"O": 0.94, "Si": 0.04, "Hf": 0.0, "Be": 0.02, "P": 0.0}, "lowest_empty_state_shares": {"O": 0.43, "Si": 0.0, "Hf": 0.57, "Be": 0.0, "P": 0.0}, "threshold_shift_V": 1.446, "largest_force_left_eV_per_angstrom": 0.088, "dopants": {"Be": {"effective_coordination_number": 3.1, "oxygen_bond_angstrom": 1.558, "share_of_its_oxygens_on_Si": 0.38, "share_of_its_oxygens_on_Hf": 0.15}, "P": {"effective_coordination_number": 3.91, "oxygen_bond_angstrom": 1.536, "share_of_its_oxygens_on_Si": 0.0, "share_of_its_oxygens_on_Hf": 0.62}}, "Si_O_Si_bridges": 46, "oxygens_on_one_Si": 4, "O_O_bonds": 0}, "structure_from_the_learned_potentials": {"cell_angstrom": [10.5, 10.5, 29.0], "elements": "O O O O Si O Si O O O O O Si O O Si Si Si O Si Si O O O Si O Si O O Si O O O Si O O O O O Si Si O O Si O O O O O Si Si O O O O O O Si Si O Si O O O Si Si O O Si O O Si O Hf Hf O O O O O O O O O O O O Hf O O Hf Hf O O O Hf Hf O O Hf O Hf Hf O Hf Hf Hf Hf O O Hf O Hf O O O O O O O O O O Hf O O O O Hf Hf Hf Hf O O O O Hf O Hf O O Hf O O Be P O O O O O Be Be O O O P O Be P O O P O O O", "tags": "0100111100100001010001101111000100100000111011001000101111110001101011012121122222111221122212221112111211211122221211112111212221121222222121111111111111111111111111", "positions_angstrom": [[7.958, 3.794, 7.696], [6.166, 8.753, 10.151], [5.118, 6.359, 5.396], [9.864, 5.05, 6.146], [2.956, 9.56, 9.692], [0.807, 2.776, 9.787], [3.382, 4.382, 11.097], [5.052, 9.4, 12.737], [9.252, 0.925, 7.848], [0.346, 1.408, 5.715], [4.878, 4.012, 11.634], [6.62, 9.999, 7.71], [1.799, 3.466, 8.659], [5.679, 4.941, 7.485], [5.818, 0.955, 5.537], [10.492, 7.876, 12.125], [1.825, 1.175, 6.392], [6.23, 8.917, 11.796], [1.164, 7.209, 6.603], [4.845, 2.131, 6.088], [5.746, 4.946, 5.852], [6.519, 3.632, 9.748], [6.917, 2.281, 11.968], [1.703, 10.051, 6.398], [1.06, 1.283, 10.376], [4.4, 9.278, 17.527], [7.871, 6.444, 11.784], [7.406, 4.89, 11.957], [5.318, 7.782, 7.726], [0.31, 5.913, 7.177], [3.46, 8.271, 6.051], [2.361, 3.651, 12.056], [8.858, 8.914, 8.877], [5.643, 9.071, 8.659], [3.014, 8.56, 10.961], [2.117, 8.838, 8.476], [7.311, 4.863, 5.388], [4.976, 3.59, 5.336], [1.847, 2.175, 7.68], [2.095, 8.552, 6.878], [9.337, 7.476, 9.442], [10.459, 9.462, 12.563], [8.189, 0.868, 10.196], [9.296, 1.217, 6.218], [9.218, 6.951, 12.582], [3.126, 3.894, 9.511], [4.357, 10.012, 8.977], [9.771, 6.56, 8.203], [8.158, 6.669, 10.195], [6.4, 3.652, 8.169], [5.002, 7.804, 6.126], [8.697, 2.614, 5.642], [0.017, 7.779, 10.497], [8.28, 0.032, 5.669], [0.066, 0.127, 9.881], [9.058, 1.167, 12.931], [3.216, 5.993, 11.134], [9.121, 0.018, 9.169], [7.876, 0.981, 11.8], [1.373, 7.25, 12.62], [6.719, 10.214, 6.073], [3.318, 1.574, 5.814], [5.481, 2.404, 7.598], [0.936, 0.817, 14.361], [0.042, 0.497, 13.083], [8.514, 4.124, 6.2], [2.472, 0.549, 10.165], [6.064, 8.851, 5.448], [6.43, 3.714, 11.355], [6.684, 7.417, 12.275], [1.253, 4.799, 7.91], [2.913, 7.301, 12.059], [6.195, 2.392, 21.84], [5.378, 5.927, 19.046], [7.66, 2.389, 23.233], [8.268, 0.319, 16.136], [9.551, 4.226, 19.961], [0.942, 5.892, 21.844], [0.942, 9.396, 21.84], [0.945, 2.395, 21.85], [8.918, 9.405, 21.642], [3.706, 7.646, 23.599], [0.836, 5.436, 18.069], [7.706, 7.603, 20.005], [3.435, 5.465, 18.518], [6.512, 4.137, 23.662], [3.669, 9.406, 21.644], [0.602, 9.369, 19.392], [5.355, 6.965, 17.266], [3.704, 4.144, 23.61], [5.082, 7.64, 22.134], [7.664, 5.889, 23.232], [9.073, 9.6, 18.785], [1.267, 7.644, 23.652], [8.92, 2.393, 21.651], [5.076, 0.642, 22.132], [7.606, 2.11, 16.069], [2.294, 8.055, 19.394], [6.836, 8.959, 17.572], [10.326, 0.645, 22.135], [5.149, 0.407, 19.946], [7.311, 9.471, 19.753], [3.819, 9.34, 19.43], [6.517, 7.64, 23.658], [1.817, 6.028, 19.686], [8.839, 6.145, 19.26], [7.665, 9.393, 23.229], [1.988, 2.124, 19.906], [2.276, 0.1, 19.526], [3.459, 2.513, 18.656], [2.414, 5.892, 23.229], [6.192, 9.391, 21.844], [2.413, 2.393, 23.238], [8.952, 4.144, 23.606], [0.695, 2.576, 18.447], [1.26, 0.642, 23.661], [7.397, 9.988, 12.122], [5.409, 3.986, 19.949], [0.602, 9.43, 17.364], [7.74, 2.726, 17.985], [8.951, 0.641, 23.607], [0.006, 7.449, 20.04], [1.893, 4.127, 20.22], [5.837, 2.2, 19.097], [6.509, 0.642, 23.658], [10.466, 0.801, 20.102], [3.702, 0.645, 23.606], [1.264, 4.146, 23.664], [10.329, 7.645, 22.13], [9.238, 2.381, 19.368], [8.924, 9.061, 16.85], [10.328, 4.141, 22.138], [5.071, 7.768, 19.992], [8.919, 5.895, 21.646], [8.956, 7.646, 23.6], [3.672, 5.89, 21.646], [2.413, 9.396, 23.228], [3.669, 2.397, 21.652], [5.076, 4.138, 22.137], [7.536, 1.087, 19.767], [6.193, 5.888, 21.847], [2.31, 3.886, 17.581], [7.186, 5.4, 18.56], [10.192, 5.394, 15.544], [1.159, 3.081, 12.647], [1.107, 8.68, 16.007], [1.215, 3.482, 15.937], [9.348, 7.096, 17.478], [10.238, 8.766, 15.282], [0.832, 1.534, 11.993], [0.212, 3.725, 13.662], [4.72, 8.424, 13.874], [0.163, 6.279, 16.782], [5.501, 1.702, 17.133], [3.612, 1.266, 15.384], [3.793, 7.346, 13.384], [10.474, 3.962, 15.142], [1.422, 7.257, 16.361], [2.272, 0.479, 15.024], [4.639, 2.267, 15.881], [5.866, 2.489, 14.962], [2.272, 9.466, 15.465], [5.492, 8.422, 16.843], [9.206, 3.111, 15.522], [5.506, 8.608, 15.35], [3.975, 3.577, 16.304]]}, "structure_after_r2SCAN": {"cell_angstrom": [10.5, 10.5, 29.0], "elements": "O O O O Si O Si O O O O O Si O O Si Si Si O Si Si O O O Si O Si O O Si O O O Si O O O O O Si Si O O Si O O O O O Si Si O O O O O O Si Si O Si O O O Si Si O O Si O O Si O Hf Hf O O O O O O O O O O O O Hf O O Hf Hf O O O Hf Hf O O Hf O Hf Hf O Hf Hf Hf Hf O O Hf O Hf O O O O O O O O O O Hf O O O O Hf Hf Hf Hf O O O O Hf O Hf O O Hf O O Be P O O O O O Be Be O O O P O Be P O O P O O O", "tags": "0100111100100001010001101111000100100000111011001000101111110001101011012121122222111221122212221112111211211122221211112111212221121222222121111111111111111111111111", "positions_angstrom": [[7.958, 3.794, 7.696], [6.157, 8.721, 10.143], [5.118, 6.359, 5.396], [9.864, 5.05, 6.146], [2.954, 9.548, 9.676], [0.796, 2.764, 9.793], [3.303, 4.35, 11.083], [4.941, 9.284, 12.687], [9.252, 0.925, 7.848], [0.346, 1.408, 5.715], [4.806, 4.053, 11.638], [6.62, 9.999, 7.71], [1.799, 3.466, 8.659], [5.679, 4.941, 7.485], [5.818, 0.955, 5.537], [10.424, 7.807, 12.073], [1.825, 1.175, 6.392], [6.168, 8.877, 11.776], [1.164, 7.209, 6.603], [4.845, 2.131, 6.088], [5.746, 4.946, 5.852], [6.48, 3.642, 9.747], [6.785, 2.257, 11.933], [1.703, 10.051, 6.398], [1.036, 1.259, 10.354], [3.943, 8.78, 17.258], [7.822, 6.402, 11.749], [7.342, 4.863, 11.951], [5.318, 7.782, 7.726], [0.31, 5.913, 7.177], [3.46, 8.271, 6.051], [2.284, 3.647, 12.073], [8.858, 8.914, 8.877], [5.643, 9.071, 8.659], [2.963, 8.534, 10.936], [2.117, 8.838, 8.476], [7.311, 4.863, 5.388], [4.976, 3.59, 5.336], [1.847, 2.175, 7.68], [2.095, 8.552, 6.878], [9.298, 7.46, 9.42], [10.302, 9.39, 12.456], [8.019, 0.811, 10.105], [9.296, 1.217, 6.218], [9.182, 6.854, 12.539], [3.13, 3.813, 9.515], [4.357, 10.012, 8.977], [9.771, 6.56, 8.203], [8.102, 6.663, 10.167], [6.4, 3.652, 8.169], [5.002, 7.804, 6.126], [8.697, 2.614, 5.642], [-0.002, 7.7, 10.46], [8.28, 0.032, 5.669], [-0.032, 0.151, 9.932], [8.976, 1.162, 12.734], [3.034, 5.944, 10.98], [9.064, 0.015, 9.147], [7.735, 0.965, 11.696], [1.314, 7.244, 12.611], [6.719, 10.214, 6.073], [3.318, 1.574, 5.814], [5.481, 2.404, 7.598], [0.606, 0.588, 14.364], [-0.106, 0.418, 12.96], [8.514, 4.124, 6.2], [2.435, 0.529, 10.116], [6.064, 8.851, 5.448], [6.345, 3.715, 11.34], [6.671, 7.402, 12.279], [1.253, 4.799, 7.91], [2.817, 7.224, 11.952], [5.618, 1.86, 21.563], [4.911, 5.434, 18.766], [7.083, 1.858, 22.956], [7.843, -0.101, 15.942], [9.061, 3.705, 19.712], [0.365, 5.36, 21.566], [0.366, 8.865, 21.563], [0.368, 1.863, 21.573], [8.341, 8.873, 21.365], [3.129, 7.114, 23.322], [0.329, 4.969, 17.838], [7.146, 7.044, 19.705], [2.959, 5.002, 18.261], [5.936, 3.606, 23.385], [3.092, 8.874, 21.367], [0.09, 8.849, 19.127], [4.946, 6.507, 17.007], [3.128, 3.612, 23.333], [4.505, 7.108, 21.856], [7.088, 5.357, 22.955], [8.593, 9.081, 18.537], [0.691, 7.113, 23.375], [8.344, 1.861, 21.374], [4.499, 0.11, 21.855], [7.223, 1.697, 15.777], [1.776, 7.544, 19.129], [6.389, 8.512, 17.419], [9.75, 0.113, 21.858], [4.612, -0.107, 19.689], [6.853, 8.954, 19.503], [3.298, 8.827, 19.139], [5.941, 7.108, 23.381], [1.303, 5.53, 19.439], [8.329, 5.621, 18.955], [7.088, 8.862, 22.952], [1.461, 1.602, 19.617], [1.762, -0.419, 19.263], [2.962, 1.961, 18.393], [1.838, 5.36, 22.952], [5.615, 8.86, 21.566], [1.836, 1.862, 22.96], [8.375, 3.612, 23.329], [0.177, 2.065, 18.181], [0.684, 0.11, 23.384], [7.264, 10.006, 12.142], [4.897, 3.479, 19.68], [0.111, 8.972, 17.109], [7.304, 2.261, 17.703], [8.375, 0.11, 23.33], [-0.527, 6.932, 19.786], [1.433, 3.606, 19.907], [5.324, 1.681, 18.837], [5.932, 0.11, 23.381], [9.939, 0.269, 19.837], [3.126, 0.113, 23.329], [0.687, 3.614, 23.387], [9.753, 7.113, 21.853], [8.739, 1.871, 19.073], [8.462, 8.603, 16.562], [9.752, 3.61, 21.861], [4.509, 7.24, 19.733], [8.342, 5.363, 21.369], [8.38, 7.114, 23.322], [3.095, 5.358, 21.369], [1.837, 8.865, 22.95], [3.093, 1.865, 21.374], [4.5, 3.607, 21.86], [7.018, 0.576, 19.478], [5.616, 5.356, 21.57], [1.882, 3.421, 17.343], [6.698, 4.84, 18.268], [9.657, 4.986, 15.35], [1.062, 2.994, 12.537], [0.652, 8.223, 15.758], [0.791, 3.144, 15.716], [8.852, 6.638, 17.231], [9.795, 8.314, 15.016], [0.856, 1.436, 11.996], [-0.08, 3.507, 13.432], [4.633, 8.202, 13.706], [-0.319, 5.841, 16.557], [5.077, 1.215, 16.89], [3.253, 0.785, 15.158], [3.747, 7.116, 13.238], [10.06, 3.604, 14.894], [0.95, 6.804, 16.139], [1.902, 0.037, 14.893], [4.242, 1.81, 15.649], [5.457, 2.074, 14.734], [1.828, 9.011, 15.256], [5.102, 7.972, 16.632], [8.835, 2.669, 15.209], [5.318, 8.242, 15.18], [3.56, 3.103, 16.099]]}, "run_times": ["melt and quench of 2 cells with the learned potential PET-MAD, 64 runs (166 atoms): 2,256 to 5,092 s each on 4 vCPUs (AMD EPYC, Intel Xeon).", "r²SCAN relaxation, 126 runs (166 atoms): 120 to 810 s each on 16 vCPUs (AMD EPYC, Intel Xeon).", "HSE06 single point, 4 runs (166 atoms): 592 to 668 s each on 16 vCPUs (AMD EPYC, Intel Xeon)."]}